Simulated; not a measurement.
{"formula": "Na3AlH6", "space_group": "Fm-3m", "property": "band gap", "method": {"name": "HSE06, without phonons or spin–orbit coupling, but for the values that name the coupling", "program": "dft", "known_error": "In our tests on 150 semiconductors to which it gave 1 to 4 eV, HSE06 missed the measured gap by 0.3 eV on average, and was up to about 1 eV too narrow in ionic ones."}, "values": {"band_gap_eV": 3.55, "gap_type": "indirect", "valence_top_at": "X", "conduction_bottom_at": "Γ", "least_direct_gap_eV": 3.83, "least_direct_gap_at": "X", "band_gap_with_spin_orbit_eV": 3.55}, "structure": {"cell": {"a": 7.686}, "sites": [["Na", "4a", 0, 0, 0], ["Na", "8c", 0.25, 0.25, 0.25], ["Al", "4b", 0.5, 0.5, 0.5], ["H", "24e", 0.2742, 0, 0]], "relaxed_in": "r²SCAN", "starting_structure": "a calculated one from the Materials Cloud three-dimensional crystals database, as copied in the data set Massive Atomic Diversity"}, "ground_state": {"method": "r²SCAN", "program": "dft", "energy_above_hull_meV_per_atom": 34, "band_gap_eV": 3.13, "magnetic_order": "none"}, "notes_on_the_results": {"notes": ["Spin–orbit coupling doesn't change the gap in r²SCAN on this structure, and so is taken not to change HSE06's.", "The remaining notes are on the crystal's structure and ground state.", "The crystal lies 34 meV per atom above another structure of this formula, a measured one (COD 1521855) in space group P2_1/c."]}, "run_times": {"this_property": ["HSE06 single point (10 atoms, 4×4×4 k-mesh): 5 s on 16 vCPUs (AMD EPYC).", "r²SCAN+SOC single point with band energies (10 atoms, 5×5×5 k-mesh, with a search for the band edges over many further k-points): 4 s on 16 vCPUs (AMD EPYC).", "Together these used 2.4 vCPU-minutes.", "Of these, the runs added for a study of the band edges with spin–orbit coupling (methods run: r²SCAN+SOC) used 64 vCPU-seconds.", "A calculation may also rest on runs that weren't added for it."]}}